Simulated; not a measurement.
{"formula": "Ir2TaSi", "space_group": "Cmcm", "property": "Bader charges", "method": {"name": "r²SCAN, with Bader's analysis of the density", "program": "our DFT code", "known_error": "In our tests on over 100 crystals, our DFT code's and VASP's mean charges of an element differed by 0.01 e in the median, and by about 0.3 e at most, in perchlorates, where our DFT code's match a calculation with all the electrons."}, "notes": ["A Bader charge is not an oxidation state: in a salt it's usually smaller, and in an alloy it also counts how the atoms share the space.", "Our own script averages the atoms' charges, and gives any maximum of the density on a bond between two like atoms of a non-metal or metalloid to those atoms.", "Electrons between the atoms, as in an electride, count as an atom's unless the density has a maximum there.", "The values leave out spin–orbit coupling."], "values": {"mean_charges_e": {"Ir": -1.36, "Ta": 1.65, "Si": 1.07}, "mean_basin_volumes_Å3": {"Ir": 18.8, "Ta": 12.8, "Si": 8.5}}, "structure": {"cell": {"a": 3.696, "b": 9.38, "c": 6.786}, "sites": [["Ir", "8f", 0, 0.1376, 0.0433], ["Ta", "4c", 0, 0.4428, 0.25], ["Si", "4c", 0, 0.7244, 0.25]], "relaxed_in": "r²SCAN", "starting_structure": "a calculated one from the Alexandria database"}, "ground_state": {"method": "r²SCAN", "program": "our DFT code", "energy_above_hull_meV_per_atom": 69, "magnetic_order": "none"}, "run_times": {"this_property": ["Our DFT code, r²SCAN single point with Bader charges (8 atoms, 800 k-points): 57 s on 4 vCPUs (AMD EPYC)."]}}